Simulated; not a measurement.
{"formula": "Cs6Hg2Cl", "space_group": "P2_1/c", "property": "Bader charges", "method": {"name": "r²SCAN, with Bader's analysis of the density", "program": "our DFT code", "known_error": "In our tests on over 100 crystals, our DFT code's and VASP's mean charges of an element differed by 0.01 e in the median, and by about 0.3 e at most, in perchlorates, where our DFT code's match a calculation with all the electrons."}, "notes": ["A Bader charge is not an oxidation state: in a salt it's usually smaller, and in an alloy it also counts how the atoms share the space.", "Our own script averages the atoms' charges, and gives any maximum of the density on a bond between two like atoms of a non-metal or metalloid to those atoms.", "The values leave out spin–orbit coupling."], "caution": "Some of these results are doubtful; see the notes after them.", "values": {"mean_charges_e": null}, "structure": {"cell": {"a": 9.18, "b": 10.249, "c": 15.673, "beta": 125.92}, "sites": [["Cs", "4e", 0.0914, 0.1928, 0.4417], ["Cs", "4e", 0.2536, 0.6567, 0.4349], ["Cs", "4e", 0.3786, 0.0359, 0.253], ["Hg", "4e", 0.2205, 0.1149, 0.75], ["Cl", "2a", 0, 0, 0]], "relaxed_in": "r²SCAN", "starting_structure": "a calculated one from the Alexandria database"}, "ground_state": {"method": "r²SCAN", "program": "our DFT code", "energy_above_hull_meV_per_atom": 42, "magnetic_order": "antiferromagnetic"}, "notes_on_the_results": {"notes": ["A run for this analysis departs from the ground state's: a moment differs by 0.22 μB. So one of the two isn't converged, or they are in different states. For that reason its figures, which follow, don't count as the crystal's values.", "Bader charges, in e, as each element's mean: Cs +0.48, Hg −0.99 and Cl −0.91.", "The atoms' regions have mean volumes, in Å³, of: Cs 65.8, Hg 80.8 and Cl 40.8.", "The remaining notes are on the crystal's structure and ground state.", "Only some starts reach its moments, and DFT often gives such a metal moments that the real one lacks, so this one's may not be real.", "Spin–orbit coupling takes the ground state's density of states at the Fermi level from 0.32 to 0.00 per eV per atom."]}, "run_times": {"this_property": ["Our DFT code, r²SCAN single point with Bader charges, 2 runs (36 atoms, 48 k-points, spin-polarised): 17 to 18 min each on 16 vCPUs (Intel Xeon)."]}}